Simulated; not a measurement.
{"material": "amorphous SiO₂/largely crystalline HfO₂ with an oxide layer of 75% Dy and 25% Ta", "family": "dipole layers between amorphous silica and largely crystalline hafnia", "design": {"dopant": "Dy", "codopant": "Ta", "share": 25}, "added_cations_1e14_per_cm2": {"Dy": 5.44, "Ta": 1.81}, "method": "Learned potentials made this structure. NEP89 quenched the two films, and PET-MAD relaxed them, and then, with every mass set to 25 u, melted the middle of the stack at 5000 K, held it at 3200 K for 4.5 ps, cooled it to 1400 K in 9 ps and then to 100 K, and relaxed it. r²SCAN in our DFT code at 500 eV (PAW, Γ point, dipole correction) then relaxed it for up to 12 steps, towards 0.12 eV/Å. Atoms tagged 0 stayed where the potentials put them, and those tagged 2 moved as one body. The undoped stacks' and crystalline oxides' values were calculated beforehand in our DFT code, with the same PAW files. A threshold shift is the vacuum step of a blank, which is the same stack with a layer of HfO₂, less this stack's. The learned potential is poor for open 4f shells, so it melted Y in place of Dy, and only the DFT relaxation tells the two apart. There Dy is trivalent, with its 4f electrons held in the core, so their levels are left out of the gap.", "check_against_measurements": "This method missed its check: for six elements, differences between mean shifts were 0.32 V off, where 0.25 was allowed and predicting no change gives 0.44. That supports a large change's direction, and not its size. The other quantities are unchecked. Measured with Dy alone, in other stacks: about −0.25 V from a 1 nm cap, of which an unknown share reached the interface (Van Elshocht et al., Journal of Vacuum Science and Technology B 27, 209, 2009).", "limits": "There is no silicon channel, gate metal or fixed charge, and the layer was put at the interface by hand. The potentials have no explicit long-range electrostatics. PET-MAD's energies favour large dipoles more than r²SCAN's do, so it probably exaggerates differences between layers. The slab's free faces can set its gap. The melt's height is fixed by an assumed volume for each oxide, which the added thickness mostly repeats.", "note": "This is one small glass. Its step scatters from glass to glass by 0.6 to 1.2 V, depending on the layer, so only the mean of many is a prediction. A state's shares are as our DFT code divides it among the atoms, and another division would give other shares.", "caution": "Some of these results are doubtful; see the notes after them.", "zero_of_the_shifts": "The blank only adds HfO₂ to HfO₂, which should shift nothing, yet its vacuum step lies 0.26 ± 0.05 V from that of the stack with no layer, for an unknown cause. So the zero of these shifts is unsure by about that much, and those from the blank were mostly more negative than the measured ones.", "threshold_shift_of_all_cells_V": {"mean": -0.302, "standard_error": 0.072, "cells": 127, "mean_from_the_stack_with_no_layer": -0.039}, "r2SCAN": {"vacuum_step_hafnia_less_silica_eV": -1.332, "slab_gap_eV": 4.417, "highest_filled_state_shares": {"O": 0.96, "Si": 0.0, "Hf": 0.04, "Dy": 0.0, "Ta": 0.0}, "lowest_empty_state_shares": {"O": 0.37, "Si": 0.0, "Hf": 0.15, "Dy": 0.03, "Ta": 0.45}, "threshold_shift_V": -0.37, "largest_force_left_eV_per_angstrom": 0.079, "dopants": {"Dy": {"effective_coordination_number": 4.97, "oxygen_bond_angstrom": 2.255, "share_of_its_oxygens_on_Si": 0.45, "share_of_its_oxygens_on_Hf": 0.68}, "Ta": {"effective_coordination_number": 4.96, "oxygen_bond_angstrom": 1.941, "share_of_its_oxygens_on_Si": 0.0, "share_of_its_oxygens_on_Hf": 0.7}}, "Si_O_Si_bridges": 42, "oxygens_on_one_Si": 12, "O_O_bonds": 0}, "structure_from_the_learned_potentials": {"cell_angstrom": [10.5, 10.5, 29.0], "elements": "O O O O O Si Si Si Si O Si Si O O O O O O O O Si Si O O Si Si O O O O Si O O Si Si O O Si O O Si Si Si Si O Si O O O O O O Si Si O O O Si O O O O O Si O O O O O Si O O Hf O Hf Hf Hf Hf O O O O O O O O O O O Hf O O O O O O O O O O O O O O Hf Hf Hf O O O O O Hf Hf Hf O O O O O Hf Hf Hf Hf Hf Hf O Hf O Hf Hf O O O O O Hf Hf O O Hf O O O Dy O O O O O Ta O Dy O O Dy Dy O Dy O Dy O Ta O O O", "tags": "0110100111100100111001010110001111000011111110111000011100000000001110012211112111212112212221211212122112122121212112121221222211221111212221121111111111111111111111", "positions_angstrom": [[1.5, 6.109, 8.45], [2.872, 4.893, 14.49], [0.055, 2.253, 11.296], [9.453, 1.032, 5.123], [6.908, 10.019, 15.862], [4.208, 8.184, 6.129], [9.647, 2.476, 5.918], [9.739, 1.362, 16.185], [0.704, 8.761, 11.046], [5.267, 9.168, 13.82], [7.28, 3.822, 9.327], [3.072, 6.487, 8.317], [7.533, 4.379, 7.82], [9.922, 8.211, 11.872], [8.498, 3.562, 5.505], [2.8, 2.696, 7.443], [1.968, 1.408, 9.587], [7.312, 9.153, 11.595], [5.617, 0.438, 10.877], [9.347, 2.106, 7.481], [7.524, 4.675, 6.233], [8.402, 8.24, 12.451], [7.769, 8.031, 7.562], [6.516, 2.372, 9.158], [6.704, 9.218, 7.592], [0.15, 6.927, 8.802], [8.644, 1.625, 15.025], [3.265, 4.152, 5.358], [8.193, 6.123, 5.849], [9.105, 8.671, 5.322], [1.351, 1.297, 11.072], [4.612, 3.486, 12.741], [9.082, 0.728, 9.661], [3.472, 3.014, 11.713], [9.963, 10.041, 5.635], [0.976, 9.902, 5.115], [5.645, 8.907, 6.407], [2.952, 1.328, 8.307], [8.625, 3.344, 10.18], [2.567, 1.705, 12.078], [2.395, 5.341, 12.991], [5.975, 9.347, 10.665], [8.989, 1.866, 10.871], [3.527, 7.434, 11.233], [9.749, 6.069, 9.787], [2.338, 2.895, 5.886], [8.119, 1.394, 12.121], [3.61, 6.648, 9.838], [4.239, 2.697, 10.319], [3.351, 7.867, 7.482], [0.69, 3.065, 5.754], [9.98, 10.101, 7.257], [4.397, 5.188, 5.996], [5.27, 1.576, 9.75], [6.077, 9.046, 9.098], [3.692, 6.352, 12.468], [5.934, 4.643, 5.793], [2.359, 10.478, 5.73], [3.961, 5.355, 7.565], [3.424, 9.337, 5.309], [2.252, 0.192, 7.363], [2.692, 1.472, 5.136], [4.458, 0.77, 8.571], [8.807, 7.499, 6.455], [10.143, 7.243, 7.318], [4.354, 6.725, 5.382], [0.522, 8.373, 9.499], [7.92, 6.716, 12.37], [6.497, 4.835, 10.279], [9.003, 0.622, 8.039], [7.481, 0.161, 7.609], [0.829, 10.318, 11.371], [3.994, 5.009, 23.456], [5.144, 3.258, 23.881], [7.792, 8.476, 19.784], [2.605, 5.095, 19.717], [5.928, 10.338, 17.796], [7.64, 3.292, 14.497], [10.394, 3.268, 23.885], [9.123, 6.74, 19.312], [4.948, 3.924, 16.692], [9.364, 3.75, 19.224], [2.702, 3.266, 23.831], [6.788, 6.781, 20.314], [5.464, 5.01, 22.067], [7.549, 8.914, 17.864], [10.283, 7.616, 16.843], [5.463, 8.511, 22.064], [10.39, 10.267, 23.879], [8.546, 8.768, 16.052], [7.948, 10.265, 23.83], [7.99, 8.515, 21.873], [5.465, 1.513, 22.062], [2.161, 10.194, 20.146], [2.699, 10.263, 23.827], [6.01, 4.855, 14.529], [4.923, 9.059, 18.987], [2.743, 1.518, 21.872], [1.372, 6.828, 20.224], [2.741, 8.517, 21.868], [1.528, 4.958, 17.889], [5.141, 10.262, 23.877], [5.138, 6.76, 23.879], [3.924, 6.47, 19.553], [3.288, 8.362, 19.696], [1.329, 10.268, 22.354], [2.871, 1.558, 19.747], [7.992, 5.014, 21.875], [10.39, 6.764, 23.881], [9.473, 1.606, 17.782], [7.947, 6.768, 23.83], [6.842, 1.659, 17.971], [6.582, 3.262, 22.355], [5.524, 3.131, 18.486], [1.332, 3.268, 22.356], [9.641, 9.377, 19.537], [7.567, 7.015, 15.905], [7.994, 1.517, 21.874], [6.955, 10.311, 20.149], [7.951, 3.265, 23.832], [0.463, 3.158, 18.107], [3.991, 8.511, 23.453], [9.242, 8.514, 23.458], [7.953, 5.124, 19.739], [6.578, 6.761, 22.355], [9.245, 5.014, 23.459], [2.697, 6.766, 23.823], [3.997, 1.511, 23.455], [2.121, 8.125, 18.012], [4.312, 3.317, 14.845], [6.58, 10.263, 22.355], [0.213, 8.517, 22.068], [6.603, 5.082, 18.204], [6.809, 3.309, 20.169], [2.124, 8.142, 11.525], [1.428, 3.185, 20.109], [9.245, 1.517, 23.459], [0.189, 7.894, 18.857], [0.215, 1.52, 22.068], [2.742, 5.012, 21.87], [1.327, 6.766, 22.352], [4.271, 10.051, 16.522], [3.918, 3.538, 19.617], [0.213, 5.016, 22.066], [1.75, 6.71, 16.292], [3.161, 1.827, 15.135], [1.781, 1.592, 18.093], [10.221, 10.302, 16.026], [4.89, 6.926, 16.111], [8.431, 8.93, 13.926], [4.438, 8.598, 15.335], [7.968, 4.356, 16.104], [6.934, 0.226, 13.713], [4.507, 1.269, 18.642], [2.597, 8.42, 15.111], [6.151, 5.319, 12.303], [2.097, 0.462, 16.24], [2.401, 4.242, 11.744], [9.646, 5.276, 11.729], [0.885, 5.87, 13.017], [8.292, 1.568, 19.618], [8.056, 4.192, 12.823], [6.475, 5.573, 16.303], [0.47, 2.436, 16.069], [4.817, 8.399, 11.276], [6.024, 2.132, 14.495]]}, "structure_after_r2SCAN": {"cell_angstrom": [10.5, 10.5, 29.0], "elements": "O O O O O Si Si Si Si O Si Si O O O O O O O O Si Si O O Si Si O O O O Si O O Si Si O O Si O O Si Si Si Si O Si O O O O O O Si Si O O O Si O O O O O Si O O O O O Si O O Hf O Hf Hf Hf Hf O O O O O O O O O O O Hf O O O O O O O O O O O O O O Hf Hf Hf O O O O O Hf Hf Hf O O O O O Hf Hf Hf Hf Hf Hf O Hf O Hf Hf O O O O O Hf Hf O O Hf O O O Dy O O O O O Ta O Dy O O Dy Dy O Dy O Dy O Ta O O O", "tags": "0110100111100100111001010110001111000011111110111000011100000000001110012211112111212112212221211212122112122121212112121221222211221111212221121111111111111111111111", "positions_angstrom": [[1.5, 6.109, 8.45], [3.151, 4.926, 14.487], [0.121, 2.282, 11.273], [9.453, 1.032, 5.123], [6.866, 9.605, 15.662], [4.208, 8.184, 6.129], [9.647, 2.476, 5.918], [10.098, 1.312, 15.945], [0.892, 8.787, 11.004], [5.427, 9.313, 13.532], [7.306, 3.799, 9.308], [3.072, 6.487, 8.317], [7.533, 4.379, 7.82], [10.135, 8.113, 11.812], [8.498, 3.562, 5.505], [2.8, 2.696, 7.443], [1.978, 1.388, 9.585], [7.533, 9.235, 11.478], [5.665, 0.411, 10.867], [9.347, 2.106, 7.481], [7.524, 4.675, 6.233], [8.597, 8.302, 12.347], [7.769, 8.031, 7.562], [6.547, 2.341, 9.16], [6.704, 9.218, 7.592], [0.182, 6.97, 8.796], [8.837, 1.458, 14.932], [3.265, 4.152, 5.358], [8.193, 6.123, 5.849], [9.105, 8.671, 5.322], [1.403, 1.314, 11.081], [4.738, 3.51, 12.657], [9.102, 0.739, 9.668], [3.543, 3.028, 11.701], [9.963, 10.041, 5.635], [0.976, 9.902, 5.115], [5.645, 8.907, 6.407], [2.952, 1.328, 8.307], [8.692, 3.349, 10.061], [2.625, 1.728, 12.067], [2.608, 5.366, 13.013], [6.104, 9.344, 10.65], [9.062, 1.946, 10.823], [3.695, 7.429, 11.206], [9.778, 6.157, 9.812], [2.338, 2.895, 5.886], [8.208, 1.572, 12.138], [3.642, 6.636, 9.821], [4.253, 2.682, 10.288], [3.351, 7.867, 7.482], [0.69, 3.065, 5.754], [9.98, 10.101, 7.257], [4.397, 5.188, 5.996], [5.291, 1.558, 9.742], [6.092, 9.053, 9.084], [3.862, 6.346, 12.428], [5.934, 4.643, 5.793], [2.359, 10.478, 5.73], [3.961, 5.355, 7.565], [3.424, 9.337, 5.309], [2.252, 0.192, 7.363], [2.692, 1.472, 5.136], [4.458, 0.77, 8.571], [8.807, 7.499, 6.455], [10.143, 7.243, 7.318], [4.354, 6.725, 5.382], [0.667, 8.404, 9.462], [8.054, 6.807, 12.339], [6.504, 4.813, 10.231], [9.003, 0.622, 8.039], [7.481, 0.161, 7.609], [0.873, 10.333, 11.398], [4.523, 4.952, 23.18], [5.673, 3.201, 23.605], [8.32, 8.447, 19.506], [3.071, 5.022, 19.426], [6.315, 10.305, 17.644], [7.951, 3.169, 14.166], [10.923, 3.211, 23.609], [9.596, 6.671, 18.922], [5.348, 3.908, 16.538], [9.839, 3.698, 18.908], [3.231, 3.209, 23.556], [7.33, 6.739, 20.034], [5.994, 4.952, 21.791], [8.208, 9.157, 17.604], [10.752, 7.637, 16.533], [5.993, 8.454, 21.789], [10.92, 10.21, 23.604], [9.059, 8.667, 15.87], [8.478, 10.208, 23.554], [8.52, 8.458, 21.597], [5.994, 1.455, 21.786], [2.649, 10.126, 19.858], [3.228, 10.206, 23.552], [6.354, 4.744, 14.328], [5.505, 8.87, 18.752], [3.272, 1.461, 21.596], [1.855, 6.756, 19.962], [3.271, 8.459, 21.592], [1.997, 4.923, 17.609], [5.67, 10.204, 23.601], [5.668, 6.702, 23.604], [4.401, 6.398, 19.322], [3.794, 8.281, 19.428], [1.859, 10.21, 22.078], [3.291, 1.511, 19.459], [8.522, 4.956, 21.599], [10.919, 6.707, 23.605], [9.988, 1.47, 17.569], [8.477, 6.711, 23.555], [7.296, 1.623, 17.693], [7.112, 3.205, 22.079], [6.001, 3.083, 18.281], [1.862, 3.211, 22.081], [10.199, 9.259, 19.347], [8.11, 6.912, 15.792], [8.523, 1.46, 21.598], [7.445, 10.254, 19.897], [8.48, 3.208, 23.556], [0.927, 3.116, 17.767], [4.521, 8.454, 23.177], [9.771, 8.457, 23.182], [8.464, 5.073, 19.465], [7.108, 6.704, 22.08], [9.774, 4.957, 23.183], [3.227, 6.709, 23.548], [4.526, 1.454, 23.18], [2.613, 8.042, 17.767], [4.618, 3.278, 14.746], [7.11, 10.206, 22.079], [0.743, 8.459, 21.792], [7.105, 4.999, 17.948], [7.316, 3.258, 19.911], [2.349, 8.256, 11.478], [1.893, 3.134, 19.834], [9.775, 1.46, 23.184], [0.7, 7.8, 18.593], [0.744, 1.463, 21.793], [3.272, 4.954, 21.594], [1.857, 6.708, 22.076], [4.569, 10.089, 16.481], [4.376, 3.479, 19.37], [0.743, 4.958, 21.79], [2.231, 6.708, 15.95], [3.458, 1.799, 14.94], [2.279, 1.572, 17.747], [10.639, 10.276, 15.722], [5.438, 6.906, 15.753], [8.702, 9.014, 13.793], [5.029, 8.694, 15.206], [8.371, 4.237, 15.752], [7.121, 0.197, 13.616], [5.028, 1.208, 18.562], [3.112, 8.506, 15.044], [6.319, 5.409, 12.213], [2.495, 0.261, 15.955], [2.471, 4.265, 11.784], [9.892, 5.497, 11.803], [1.151, 6.012, 13.164], [8.757, 1.529, 19.334], [8.321, 4.288, 12.607], [6.934, 5.488, 16.069], [0.713, 2.494, 15.758], [5.09, 8.233, 11.243], [6.277, 2.086, 14.351]]}, "notes_on_the_results": {"known_limit": "Where our DFT code holds a lanthanide's 4f shell in the core, it uses pslibrary's PAW files with an added f projector. That projector was set by agreement with VASP, so a repeat in VASP isn't wholly independent. "}, "run_times": ["melt and quench of 2 cells with the learned potential PET-MAD, 64 runs (166 atoms): 2,088 to 6,981 s each on 4 vCPUs (AMD EPYC, Intel Xeon).", "r²SCAN relaxation in our DFT code, 127 runs (166 atoms): 126 to 1,321 s each on 16 vCPUs (AMD EPYC, Intel Xeon).", "HSE06 single point in our DFT code, 4 runs (166 atoms): 553 to 970 s each on 16 vCPUs (AMD EPYC, Intel Xeon)."]}